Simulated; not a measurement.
{"formula": "YPt6Ga4", "space_group": "P-6m2", "property": "Bader charges", "method": {"name": "r²SCAN, with Bader's analysis of the density", "program": "our DFT code", "known_error": "In our tests on over 100 crystals, our DFT code's and VASP's mean charges of an element differed by 0.01 e in the median, and by about 0.3 e at most, in perchlorates, where our DFT code's match a calculation with all the electrons."}, "notes": ["Sites are numbered by element in the order of the structure's list, and are given only where an element's atoms differ by 0.05 e or more.", "A Bader charge is not an oxidation state: in a salt it's usually smaller, and in an alloy it also counts how the atoms share the space.", "Our own script averages the atoms' charges, and gives any maximum of the density on a bond between two like atoms of a non-metal or metalloid to those atoms.", "Electrons between the atoms, as in an electride, count as an atom's unless the density has a maximum there.", "The values leave out spin–orbit coupling."], "values": {"mean_charges_e": {"Y": 1.87, "Pt": -0.78, "Ga": 0.71}, "charges_of_unlike_sites_e": {"Pt1": -0.67, "Pt2": -0.89, "Ga1": 0.86, "Ga2": 0.66}, "mean_basin_volumes_Å3": {"Y": 15.1, "Pt": 19.9, "Ga": 11.3}}, "structure": {"cell": {"a": 7.323, "c": 3.872}, "sites": [["Y", "1a", 0, 0, 0], ["Pt", "3j", 0.5335, 0.4665, 0], ["Pt", "3k", 0.195, 0.805, 0.5], ["Ga", "1c", "1/3", "2/3", 0], ["Ga", "3k", 0.8032, 0.1968, 0.5]], "relaxed_in": "r²SCAN", "starting_structure": "a calculated one from the Alexandria database"}, "ground_state": {"method": "r²SCAN", "program": "our DFT code", "energy_above_hull_meV_per_atom": 8, "magnetic_order": "none"}, "run_times": {"this_property": ["Our DFT code, r²SCAN single point with Bader charges (11 atoms, 637 k-points): 32 s on 4 vCPUs (AMD EPYC)."]}}